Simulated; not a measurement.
{"formula": "AgMn2InSe4", "space_group": "I-42m", "property": "piezoelectric response", "method": {"name": "r²SCAN+rVV10, from the Berry phases and stresses of strained cells, the Born charges and the vibrations at Γ, at 0 K, with those charges from Berry phases, and with the electronic permittivity in HSE06, in its magnetic order", "program": "dft", "known_error": "In our tests of r²SCAN on three crystals like wurtzite, d₃₃ was 2 to 20% from the measured one, and a soft crystal's coefficients, or those whose electrons' and atoms' parts largely cancel, can be much further off; none of those tests was on a magnet."}, "notes": ["The coefficients are the independent ones of one domain, in Voigt's notation, with x along a and y in the plane of a and b. e is for a held strain, and d for a free crystal. Both change sign in the inverted crystal.", "The remaining notes are on the crystal's structure and ground state.", "Without a U, the gap in r²SCAN+rVV10 of a compound with moments on an open d shell can be several times too narrow.", "r²SCAN+rVV10 can choose the wrong magnetic order, or give one to a crystal that really has none."], "caution": "Some of these results are doubtful; see the notes after them.", "values": {"largest_longitudinal_e_C_per_m2": 0.2, "largest_longitudinal_d_pC_per_N": 5.4, "largest_shear_d_pC_per_N": 10.0, "size_of_hydrostatic_d_pC_per_N": 0.0, "largest_longitudinal_g_mV_m_per_N": 68.1, "largest_thickness_coupling_k2_percent": 0.6, "largest_shear_thickness_coupling_k2_percent": 2.3, "largest_clamped_film_e31f_C_per_m2": 0.21, "largest_harvesting_figure_GPa": 0.57, "e_C_per_m2": {"e14": -0.18, "e36": -0.15}, "d_pC_per_N": {"d14": -10.0, "d36": -7.9}, "elastic_constants_GPa": {"C11": 65.6, "C12": 49.4, "C13": 49.1, "C33": 63.4, "C44": 18.0, "C66": 18.9}}, "structure": {"cell": {"a": 5.967, "c": 11.672}, "sites": [["Ag", "2a", 0, 0, 0], ["Mn", "4d", 0, 0.5, 0.25], ["In", "2b", 0, 0, 0.5], ["Se", "8i", 0.2469, 0.2469, 0.368]], "relaxed_in": "r²SCAN+rVV10", "starting_structure": "a guess, made by putting other elements into another crystal's structure, and relaxing or resizing it with learned potentials"}, "ground_state": {"method": "r²SCAN+rVV10", "program": "dft", "energy_above_hull_meV_per_atom": 13, "magnetic_order": "antiferromagnetic"}, "notes_on_the_results": {"notes": ["Perturbation theory here doesn't take r²SCAN with spin, so the electronic permittivity, on which k² and g rest in part, is HSE06's. The DFT code puts the error of ε∞ from its k-points at 0.11, or 1.8% of its mean, which is within the 5% that we allow. In our tests HSE06's electronic permittivity was 5% below the measured one in MnO, and 7 to 25% below PBEsol+U's in four oxides.", "The longitudinal e is largest in size along (x, y, z) = (0.58, 0.58, 0.58), at −0.20 C/m². Of that, +0.72 comes from the electrons with the atoms held, and −0.92 from the atoms' shifts.", "A plate's most nearly longitudinal thickness vibration has a coupling k² of up to 0.6%, with the plate's normal along (x, y, z) = (0.58, 0.58, 0.58). Along it, the static permittivity with the cell held is 8.7, and the stiffness against stretching is 79 GPa. A shear thickness vibration's k² is up to 2.3%, with the normal along the lattice's [110]. Its motion is along (x, y, z) = (0.00, 0.00, 1.00), with an e of 0.18 C/m² in size and a stiffness at zero field of 18.0 GPa. The static permittivity along that normal is 8.6.", "In a film that its substrate holds in the plane, the transverse coefficient e₃₁,f, which is the charge on its faces for a stretch in the plane, is up to 0.21 C/m² in size, with the film's normal along (x, y, z) = (0.57, 0.57, 0.59). With that normal, e₃₁,f is +0.21 C/m² for a stretch along (x, y, z) = (−0.42, −0.42, 0.81), against +0.20 for one across that. Of the +0.21, −0.74 comes from the electrons with the atoms held, and +0.95 from the atoms' shifts. The harvesting figure e₃₁,f²/ε is up to 0.57 GPa, with the normal along (x, y, z) = (0.57, 0.57, 0.59), where the film's relative permittivity is 8.8.", "In size, the largest longitudinal d is 5.4 pC/N, along (x, y, z) = (0.58, 0.58, 0.58). The largest voltage coefficient g of a plate with electrodes on its faces, which is d over the free crystal's permittivity, both along its normal, is 68.1 mV m/N, along (x, y, z) = (0.58, 0.58, 0.57). The largest shear coefficient of any cut is 10.0 pC/N in size, with the field along a, and the shear in the plane normal to the field. The crystal isn't polar, so an equal pressure on all sides gives no polarisation.", "The electrons' and the atoms' parts largely cancel, so e and the figures that follow from it are rough.", "For comparison, the crystal was relaxed again and calculated wholly in PBEsol, with a U of 3.9 eV on Mn, without dispersion forces. Its volume there is 1.5% larger. Its gap on the k-mesh is then 1.03 eV. That gives a largest longitudinal e of 0.15 C/m² and d of 3.8 pC/N. That relaxation, and any run in PBEsol with phonons or Berry phases, count in this record's times, but not in its values."]}, "run_times": {"this_property": ["r²SCAN+rVV10 finite-difference Γ-point phonons with their ground state (8 atoms, 75 k-points, spin-polarised): 1.7 min on 16 vCPUs (AMD EPYC).", "r²SCAN+rVV10 single point with Berry-phase polarisation (8 atoms, 5×5×5 k-mesh, spin-polarised): 17 s on 4 vCPUs (AMD EPYC).", "r²SCAN+rVV10 single point with Berry-phase polarisation, 15 runs (8 atoms, spin-polarised): from 9 s (5×5×5 k-mesh) to 40 s (6×6×6 k-mesh) on 16 vCPUs, summing to 4.8 min.", "HSE06 single point (8 atoms, 3×3×3 k-mesh, spin-polarised): 22 s on 16 vCPUs (AMD EPYC).", "HSE06 DFPT permittivity and Born charges with their ground state (8 atoms, 3×3×3 k-mesh, 6×6×6 k-mesh for the field's response in a reduced basis, 2×2×2 k-mesh for the exact exchange in that response, spin-polarised): 21 min on 32 vCPUs (AMD EPYC).", "PBEsol+U single point, 2 runs (8 atoms, spin-polarised): 11 s (75 k-points) and 21 s (200 k-points) on 4 vCPUs (AMD EPYC).", "PBEsol+U relaxation (8 atoms, 75 k-points, spin-polarised, 5 steps): 18 s on 4 vCPUs (AMD EPYC).", "PBEsol+U single point with band energies, 2 runs (8 atoms, 200 k-points, spin-polarised): 21 s (bands at 3 k-points) and 39 s (bands at 62 k-points) on 4 vCPUs (AMD EPYC).", "PBEsol+U DFPT Γ-point phonons, permittivity and Born charges with their ground state (8 atoms, 147 k-points, 245-point k-mesh for the density and further k-points of its own for the field's response, spin-polarised): 2.9 min on 16 vCPUs (AMD EPYC).", "PBEsol+U single point with Berry-phase polarisation, 3 runs (8 atoms, 6×6×6 k-mesh, spin-polarised): 25 to 50 s each on 4 vCPUs (Intel Xeon), summing to 2.0 min.", "PBEsol+U single point with Berry-phase polarisation, 2 runs (8 atoms, 6×6×6 k-mesh, spin-polarised): 21 to 30 s each on 16 vCPUs (AMD EPYC).", "Together these used 14 vCPU-hours."]}}